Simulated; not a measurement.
{"formula": "CuZnCl4", "space_group": "P-1", "property": "relaxed structure and formation energy", "method": {"name": "r²SCAN+rVV10", "program": "dft", "known_error": "On layered crystals in our tests, it missed measured formation enthalpies by 0.08 eV per atom and volumes by 1.9% on average. Its competing phases and elements may have used any of our builds. Put on one zero, their energies agreed within 0.13 meV per atom in nine of ten, but about one magnetic run in fifty ended in another state."}, "notes": ["A learned potential took the relaxation's first steps, and DFT finished it. No distortion of lower symmetry was looked for, except any that an order of spins or orbitals brings, so the crystal may be unstable against one.", "The hull is built from a list of measured and predicted phases of these elements, in the same method. Most of those were relaxed by a learned potential and then loosely by DFT, which in a few left the potential's cell as it was.", "In our tests the cohesive energies of 22 transition metals missed by 0.4 eV per atom on average, and a compound carries its elements' errors in proportion.", "A label such as Cl1 counts that element's sites, in the structure's order.", "The formation energy is relative to fcc Cu, hcp Zn and Cl₂ molecules.", "Our list of phases has no other structure of this formula, so none was compared.", "Its gap is called direct or indirect in the zone of the magnetic cell, which is twice as large as the crystal's primitive cell and folds its bands.", "Without a U, the gap in r²SCAN+rVV10 of a compound with moments on an open d shell can be several times too narrow.", "r²SCAN+rVV10 can choose the wrong magnetic order, or give one to a crystal that really has none."], "structure": {"cell": {"a": 3.631, "b": 6.012, "c": 6.702, "alpha": 112.91, "beta": 106.93, "gamma": 94.13}, "sites": [["Cu", "1a", 0, 0, 0], ["Zn", "1e", 0.5, 0.5, 0], ["Cl", "2i", 0.128, 0.7903, 0.2297], ["Cl", "2i", 0.4302, 0.7104, 0.7617]], "relaxed_in": "r²SCAN+rVV10", "before_relaxation": {"source": "a calculated one from the Alexandria database", "space_group": "P-1", "cell": {"a": 3.771, "b": 6.131, "c": 7.17, "alpha": 109.47, "beta": 105.03, "gamma": 95.78}, "sites": [["Cu", "1a", 0, 0, 0], ["Zn", "1e", 0.5, 0.5, 0], ["Cl", "2i", 0.109, 0.7768, 0.2066], ["Cl", "2i", 0.4685, 0.7209, 0.7828]]}}, "values": {"formation_energy_eV_per_atom": -1.092, "energy_above_hull_meV_per_atom": 22, "cohesive_energy_eV_per_atom": 2.94, "band_gap_eV": 1.05, "gap_is_direct": false, "least_direct_gap_eV": 1.1, "density_g_per_cm3": 3.57, "volume_Å3_per_atom": 21.0, "magnetic_order": "antiferromagnetic", "kind_of_order_is_decided_in_this_method": true, "net_moment_μB_per_formula_unit": 0.0, "dimensions_of_bonding": 2, "is_polar": false, "nearest_neighbours_Å": {"Cu–Cl": 2.29, "Zn–Cl": 2.37}, "neighbours": {"Cu": "6 Cl (2 at 2.29, 2 at 2.31 and 2 at 2.78 Å) [CuCl₆ octahedron, uneven bonds, angles 86 to 94°]", "Zn": "6 Cl (2 at 2.37, 2 at 2.43 and 2 at 2.59 Å) [ZnCl₆ octahedron, angles 85 to 95°]", "Cl1": "1 Cu at 2.31 Å and 2 Zn at 2.43 and 2.59 Å", "Cl2": "2 Cu at 2.29 and 2.78 Å and 1 Zn at 2.37 Å"}, "shortest_distances_of_other_pairs_Å": {"Cu–Zn": 3.4, "Cu–Cu": 3.63, "Zn–Zn": 3.63}, "lowest_mixture_of_other_formulas": [{"formula": "CuCl2", "space_group": "C2/m", "share_of_atoms": 0.5, "formation_energy_eV_per_atom": -0.804, "structure_is_from": "the Materials Project"}, {"formula": "ZnCl2", "space_group": "P4_2/nmc", "share_of_atoms": 0.5, "formation_energy_eV_per_atom": -1.424, "structure_is_from": "the Materials Project"}], "energy_above_that_mixture_meV_per_atom": 22}, "notes_on_the_results": {"notes": ["Through its 6 Cl, Cu shares edges with 2 Cu and 4 Zn. Through its 6 Cl, Zn shares edges with 4 Cu and 2 Zn.", "The strongest bonds, judged by their lengths, form layers, and the shortest contact between those is Cl–Cl at 3.60 Å."]}, "run_times": {"relaxation_and_ground_state": ["The learned potential PET-MAD, first guess at the structure, which DFT may not use (6 atoms): 13 s on 4 vCPUs (AMD EPYC).", "r²SCAN+rVV10 single point, 2 runs (6 atoms): 16 s (160 k-points, light settings) and 22 s (96 k-points, spin-polarised) on 4 vCPUs (Intel Xeon).", "r²SCAN+rVV10 single point, 21 runs (spin-polarised): from 7 s (6 atoms, 160 k-points, light settings) to 29 s (24 atoms, 48 k-points, light settings) on 16 vCPUs (Intel Xeon), summing to 4.2 min.", "r²SCAN+rVV10 relaxation, 4 runs (spin-polarised): from 13 s (6 atoms, 324 k-points, 2 steps) to 40 s (12 atoms, 180 k-points, 4 steps) on 16 vCPUs (Intel Xeon), summing to 95 s.", "r²SCAN+rVV10 single point with band energies, 2 runs (12 atoms, 180 k-points, spin-polarised): 27 s (bands at 155 k-points) and 39 s (bands at 89 k-points) on 16 vCPUs (Intel Xeon).", "Together these used 1.9 vCPU-hours."]}}